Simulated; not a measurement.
{"material": "amorphous SiO₂/largely crystalline HfO₂ with an oxide layer of 75% Mo and 25% Ti", "family": "dipole layers between amorphous silica and largely crystalline hafnia", "design": {"dopant": "Mo", "codopant": "Ti", "share": 25}, "added_cations_1e14_per_cm2": {"Mo": 5.44, "Ti": 1.81}, "method": "Learned potentials made this structure. NEP89 quenched the two films, and PET-MAD relaxed them, and then, with every mass set to 25 u, melted the middle of the stack at 5000 K, held it at 3200 K for 4.5 ps, cooled it to 1400 K in 9 ps and then to 100 K, and relaxed it. r²SCAN at 500 eV (PAW, Γ point, dipole correction) then relaxed it for up to 12 steps, towards 0.12 eV/Å. Atoms tagged 0 stayed where the potentials put them, and those tagged 2 moved as one body. The undoped stacks' and crystalline oxides' values were calculated beforehand in the DFT code, with the same PAW files. A threshold shift is the vacuum step of a blank, which is the same stack with a layer of HfO₂, less this stack's.", "check_against_measurements": "This method missed its check: for six elements, differences between mean shifts were 0.32 V off, where 0.25 was allowed and predicting no change gives 0.44. That supports a large change's direction, and not its size. The other quantities are unchecked. No measured shift was compared for Mo. Measured with Ti alone, in other stacks: about +0.25 V for 1 nm of its oxide (Maeng et al., Applied Physics Letters 96, 082905, 2010).", "limits": "There is no silicon channel, gate metal or fixed charge, and the layer was put at the interface by hand. The potentials have no explicit long-range electrostatics. PET-MAD's energies favour large dipoles more than r²SCAN's do, so it probably exaggerates differences between layers. The slab's free faces can set its gap. The melt's height is fixed by an assumed volume for each oxide, which the added thickness mostly repeats.", "note": "This is one small glass. Its step scatters from glass to glass by 0.6 to 1.2 V, depending on the layer, so only the mean of many is a prediction. A state's shares are as the DFT code divides it among the atoms, and another division would give other shares.", "zero_of_the_shifts": "The blank only adds HfO₂ to HfO₂, which should shift nothing, yet its vacuum step lies 0.26 ± 0.05 V from that of the stack with no layer, for an unknown cause. So the zero of these shifts is unsure by about that much, and those from the blank were mostly more negative than the measured ones.", "threshold_shift_of_all_cells_V": {"mean": -0.298, "standard_error": 0.073, "cells": 119, "mean_from_the_stack_with_no_layer": -0.015}, "r2SCAN": {"vacuum_step_hafnia_less_silica_eV": -1.077, "slab_gap_eV": 2.365, "highest_filled_state_shares": {"O": 0.94, "Si": 0.0, "Hf": 0.06, "Mo": 0.0, "Ti": 0.0}, "lowest_empty_state_shares": {"O": 0.38, "Si": 0.0, "Hf": 0.03, "Mo": 0.51, "Ti": 0.08}, "threshold_shift_V": -0.699, "largest_force_left_eV_per_angstrom": 0.118, "dopants": {"Mo": {"effective_coordination_number": 4.28, "oxygen_bond_angstrom": 1.803, "share_of_its_oxygens_on_Si": 0.25, "share_of_its_oxygens_on_Hf": 0.46}, "Ti": {"effective_coordination_number": 4.15, "oxygen_bond_angstrom": 1.852, "share_of_its_oxygens_on_Si": 0.25, "share_of_its_oxygens_on_Hf": 0.25}}, "Si_O_Si_bridges": 43, "oxygens_on_one_Si": 10, "O_O_bonds": 0}, "structure_from_the_learned_potentials": {"cell_angstrom": [10.5, 10.5, 31.0], "elements": "O O Si O Si Si Si O O O O Si O O O O O O O Si O Si O Si O Si Si O O Si O Si O O O O O Si O O Si O Si Si O O Si O O O O Si Si O O O Si O Si O O O O O O O O Si O Si Si O O O O O Hf O O Hf Hf Hf O O Hf O O O O O Hf O O Hf Hf Hf Hf O O O O O Hf O Hf O O O Hf O O O O O O O Hf Hf Hf Hf Hf O Hf Hf O O O O O O Hf O O Hf O O O Hf O O Hf O O O O O O Mo O O O O O O Mo O Mo O Mo Mo O Ti O O O O O Mo O O O O Ti O", "tags": "101011100100100101101010100100100100001110111010000001001110011101100010112121111111211222211212121111211221211222221111112121111111211112211111111111111111111111111111111111", "positions_angstrom": [[3.79, 1.322, 10.109], [4.858, 1.587, 7.762], [4.824, 6.657, 9.612], [4.294, 5.002, 6.841], [10.347, 0.616, 12.333], [4.796, 1.34, 11.388], [9.863, 4.706, 13.965], [9.667, 4.363, 6.245], [8.791, 8.791, 8.388], [4.224, 0.238, 12.402], [9.619, 6.216, 7.908], [8.195, 3.984, 6.866], [4.007, 5.44, 10.264], [8.882, 0.385, 5.294], [7.023, 5.058, 6.51], [10.204, 4.011, 10.224], [2.601, 3.229, 6.029], [6.327, 0.879, 11.034], [7.945, 2.832, 10.867], [2.325, 1.642, 6.13], [10.443, 3.703, 12.853], [7.65, 1.052, 6.14], [1.741, 6.372, 11.214], [9.894, 7.629, 8.645], [4.966, 8.377, 13.245], [5.708, 5.776, 7.098], [1.197, 8.036, 6.369], [8.771, 5.654, 13.263], [0.794, 8.129, 7.966], [0.125, 5.529, 6.815], [5.289, 7.699, 10.743], [8.999, 10.402, 8.394], [2.305, 1.253, 7.733], [2.352, 4.688, 17.524], [0.942, 1.291, 5.387], [7.701, 0.554, 7.692], [5.988, 5.991, 8.685], [3.509, 1.893, 8.64], [7.541, 7.762, 12.072], [6.152, 5.931, 12.581], [2.822, 5.198, 11.302], [0.524, 9.231, 5.516], [5.9, 7.538, 12.234], [3.679, 9.376, 13.044], [8.721, 0.81, 12.378], [8.339, 3.732, 8.463], [0.557, 3.322, 11.405], [3.242, 3.494, 8.649], [4.696, 9.592, 7.206], [5.389, 7.23, 6.436], [7.774, 2.646, 6.087], [4.857, 0.524, 6.505], [4.173, 8.086, 7.114], [8.04, 5.41, 10.699], [3.883, 7.493, 8.607], [3.593, 0.827, 5.521], [8.6, 4.039, 10.023], [0.168, 7.61, 13.098], [7.745, 6.111, 12.135], [1.544, 5.079, 7.475], [6.196, 0.616, 5.606], [0.517, 1.724, 11.356], [3.461, 5.127, 12.798], [10.148, 7.515, 10.244], [0.556, 6.672, 5.748], [8.836, 0.497, 9.884], [2.076, 3.778, 11.158], [10.387, 0.167, 5.874], [2.803, 8.039, 6.253], [2.924, 4.26, 7.244], [7.913, 1.225, 11.018], [10.269, 0.291, 7.484], [4.907, 2.672, 22.823], [8.494, 1.003, 22.873], [6.068, 4.447, 23.882], [6.437, 7.949, 20.244], [1.793, 6.193, 24.859], [5.077, 6.302, 22.197], [3.271, 1.635, 16.21], [1.589, 6.094, 21.237], [2.024, 5.92, 15.934], [3.134, 7.827, 18.547], [7.362, 2.671, 21.216], [8.402, 8.0, 22.9], [9.478, 0.944, 24.637], [9.818, 9.781, 21.119], [9.884, 2.526, 20.711], [6.066, 0.946, 23.89], [8.264, 2.694, 24.984], [3.123, 7.945, 24.821], [6.956, 6.199, 23.264], [7.21, 8.439, 15.362], [2.812, 7.921, 21.106], [1.794, 9.69, 24.863], [3.972, 7.98, 22.94], [6.957, 2.696, 23.265], [1.36, 2.807, 21.208], [8.262, 6.189, 24.98], [7.748, 6.108, 21.285], [4.432, 2.729, 18.032], [0.348, 6.726, 17.006], [2.628, 6.225, 23.023], [9.48, 4.445, 24.624], [1.23, 8.733, 19.012], [8.66, 0.934, 20.613], [3.119, 0.942, 24.81], [0.042, 2.687, 23.921], [0.964, 10.494, 16.413], [6.957, 9.696, 23.268], [8.447, 4.345, 22.873], [2.704, 4.368, 21.179], [8.262, 9.69, 24.99], [0.041, 6.192, 23.924], [0.04, 9.69, 23.932], [6.066, 7.946, 23.891], [0.754, 4.44, 25.697], [4.067, 4.45, 22.811], [4.027, 0.911, 22.891], [5.68, 9.938, 19.95], [8.791, 4.303, 20.794], [5.779, 2.692, 19.772], [0.016, 7.395, 20.963], [9.479, 7.945, 24.633], [8.485, 8.136, 20.849], [3.121, 4.446, 24.809], [6.688, 9.202, 17.993], [1.782, 0.828, 21.06], [2.528, 9.64, 22.966], [2.956, 9.795, 14.435], [4.5, 6.441, 18.872], [5.906, 5.936, 20.075], [5.005, 9.634, 22.229], [0.753, 0.945, 25.706], [10.039, 1.181, 17.209], [5.137, 4.226, 20.874], [9.666, 5.538, 19.234], [9.302, 3.146, 17.763], [1.792, 2.692, 24.857], [0.752, 7.939, 25.704], [7.379, 9.898, 21.275], [1.284, 9.44, 20.943], [1.059, 2.549, 16.521], [1.741, 6.312, 19.248], [2.455, 2.576, 22.942], [5.648, 0.326, 15.937], [2.516, 2.356, 13.782], [4.085, 9.494, 18.923], [8.149, 4.049, 16.743], [1.848, 2.54, 19.108], [0.224, 4.64, 21.482], [0.242, 9.746, 11.552], [4.676, 2.801, 12.109], [7.116, 4.395, 19.264], [8.512, 0.375, 16.238], [7.072, 9.755, 16.399], [0.472, 0.632, 13.817], [3.792, 3.504, 13.696], [9.697, 0.563, 18.922], [10.484, 7.033, 18.705], [0.854, 7.998, 11.639], [3.353, 4.512, 15.195], [5.109, 2.015, 16.274], [5.215, 2.798, 14.623], [8.989, 3.856, 15.099], [7.922, 5.703, 16.953], [9.07, 8.133, 18.839], [6.93, 1.013, 19.282], [2.505, 2.94, 17.55], [2.586, 8.654, 12.086], [4.765, 1.198, 20.725], [6.654, 3.058, 16.732], [2.941, 7.483, 16.589], [1.864, 0.619, 15.036], [0.585, 5.46, 14.652]]}, "structure_after_r2SCAN": {"cell_angstrom": [10.5, 10.5, 31.0], "elements": "O O Si O Si Si Si O O O O Si O O O O O O O Si O Si O Si O Si Si O O Si O Si O O O O O Si O O Si O Si Si O O Si O O O O Si Si O O O Si O Si O O O O O O O O Si O Si Si O O O O O Hf O O Hf Hf Hf O O Hf O O O O O Hf O O Hf Hf Hf Hf O O O O O Hf O Hf O O O Hf O O O O O O O Hf Hf Hf Hf Hf O Hf Hf O O O O O O Hf O O Hf O O O Hf O O Hf O O O O O O Mo O O O O O O Mo O Mo O Mo Mo O Ti O O O O O Mo O O O O Ti O", "tags": "101011100100100101101010100100100100001110111010000001001110011101100010112121111111211222211212121111211221211222221111112121111111211112211111111111111111111111111111111111", "positions_angstrom": [[3.842, 1.266, 10.081], [4.858, 1.587, 7.762], [4.818, 6.633, 9.616], [4.294, 5.002, 6.841], [10.396, 0.439, 12.499], [4.836, 1.124, 11.364], [9.998, 4.461, 14.005], [9.667, 4.363, 6.245], [8.791, 8.791, 8.388], [4.214, -0.046, 12.27], [9.619, 6.216, 7.908], [8.195, 3.984, 6.866], [3.977, 5.444, 10.284], [8.882, 0.385, 5.294], [7.023, 5.058, 6.51], [10.266, 3.611, 10.123], [2.601, 3.229, 6.029], [6.383, 0.676, 11.049], [7.917, 2.702, 10.863], [2.325, 1.642, 6.13], [10.525, 3.647, 12.734], [7.65, 1.052, 6.14], [1.638, 6.078, 11.254], [9.894, 7.629, 8.645], [5.022, 8.136, 13.23], [5.708, 5.776, 7.098], [1.197, 8.036, 6.369], [8.77, 5.383, 13.484], [0.794, 8.129, 7.966], [0.125, 5.529, 6.815], [5.421, 7.593, 10.75], [8.999, 10.402, 8.394], [2.305, 1.253, 7.733], [2.614, 3.636, 17.417], [0.942, 1.291, 5.387], [7.701, 0.554, 7.692], [5.988, 5.991, 8.685], [3.509, 1.893, 8.64], [7.64, 7.528, 12.214], [6.217, 5.686, 12.532], [2.829, 4.996, 11.308], [0.524, 9.231, 5.516], [5.994, 7.311, 12.241], [3.714, 9.091, 12.95], [8.774, 0.703, 12.419], [8.339, 3.732, 8.463], [0.655, 3.086, 11.364], [3.242, 3.494, 8.649], [4.696, 9.592, 7.206], [5.389, 7.23, 6.436], [7.774, 2.646, 6.087], [4.857, 0.524, 6.505], [4.173, 8.086, 7.114], [8.29, 5.241, 10.829], [3.883, 7.493, 8.607], [3.593, 0.827, 5.521], [8.672, 3.867, 10.038], [0.17, 7.298, 13.121], [7.85, 5.875, 12.264], [1.544, 5.079, 7.475], [6.196, 0.616, 5.606], [0.652, 1.495, 11.528], [3.468, 4.839, 12.785], [10.163, 7.475, 10.238], [0.556, 6.672, 5.748], [8.904, 0.436, 9.907], [2.159, 3.547, 11.051], [10.387, 0.167, 5.874], [2.803, 8.039, 6.253], [2.924, 4.26, 7.244], [7.954, 1.098, 11.056], [10.269, 0.291, 7.484], [5.072, 1.525, 23.162], [8.674, -0.154, 23.178], [6.235, 3.292, 24.194], [6.624, 6.818, 20.465], [1.96, 5.038, 25.17], [5.248, 5.163, 22.492], [3.378, 0.868, 16.263], [1.711, 4.928, 21.596], [2.194, 5.194, 16.122], [3.282, 6.644, 19.016], [7.523, 1.506, 21.529], [8.563, 6.861, 23.213], [9.645, -0.211, 24.948], [9.976, 8.631, 21.378], [10.04, 1.396, 20.938], [6.234, -0.209, 24.201], [8.431, 1.539, 25.295], [3.29, 6.79, 25.132], [7.123, 5.044, 23.575], [6.976, 7.413, 15.534], [2.943, 6.72, 21.42], [1.96, 8.535, 25.174], [4.13, 6.83, 23.252], [7.124, 1.54, 23.576], [1.519, 1.669, 21.511], [8.429, 5.034, 25.291], [7.895, 4.971, 21.609], [4.652, 1.689, 18.156], [0.504, 5.512, 17.34], [2.802, 5.082, 23.356], [9.647, 3.29, 24.936], [1.329, 7.512, 19.343], [8.838, -0.214, 20.883], [3.286, -0.213, 25.122], [0.209, 1.532, 24.232], [0.954, 9.477, 16.331], [7.124, 8.541, 23.579], [8.595, 3.193, 23.193], [2.856, 3.234, 21.562], [8.429, 8.535, 25.301], [0.208, 5.037, 24.235], [0.208, 8.535, 24.244], [6.233, 6.791, 24.202], [0.92, 3.285, 26.008], [4.241, 3.305, 23.126], [4.216, -0.233, 23.232], [5.842, 8.803, 20.228], [8.945, 3.151, 21.121], [5.973, 1.561, 20.059], [0.134, 6.208, 21.29], [9.646, 6.79, 24.944], [8.64, 6.986, 21.146], [3.288, 3.291, 25.12], [6.413, 8.252, 18.136], [1.872, -0.311, 21.259], [2.68, 8.498, 23.257], [2.95, 9.453, 14.325], [4.674, 5.249, 19.152], [6.064, 4.78, 20.392], [5.17, 8.479, 22.563], [0.92, -0.21, 26.017], [10.082, 0.044, 17.408], [5.283, 3.056, 21.186], [9.833, 4.328, 19.577], [9.32, 2.008, 17.633], [1.959, 1.536, 25.168], [0.919, 6.784, 26.016], [7.524, 8.763, 21.572], [1.451, 8.301, 21.248], [1.193, 1.391, 16.944], [1.893, 5.073, 19.592], [2.604, 1.35, 23.242], [5.794, -0.444, 15.915], [2.508, 2.295, 13.908], [4.083, 8.343, 19.536], [8.368, 3.169, 16.67], [2.17, 1.715, 19.457], [0.369, 3.455, 21.862], [0.301, 9.535, 11.794], [4.774, 2.546, 12.158], [7.264, 3.253, 19.624], [8.532, -0.883, 16.541], [6.939, 8.753, 16.55], [0.433, 0.456, 14.03], [3.903, 3.239, 13.736], [9.901, -0.526, 19.152], [10.636, 5.839, 19.042], [0.861, 7.761, 11.681], [3.811, 4.32, 15.197], [5.227, 1.257, 16.221], [5.125, 2.086, 14.65], [9.251, 3.398, 15.06], [8.179, 4.694, 17.339], [9.205, 6.929, 19.154], [7.134, -0.11, 19.558], [2.72, 1.942, 17.82], [2.655, 8.324, 11.979], [4.969, 0.077, 21.026], [6.796, 2.34, 16.553], [3.025, 6.635, 17.029], [1.804, 0.033, 15.234], [0.758, 5.129, 14.728]]}, "run_times": ["melt and quench of 2 cells with the learned potential PET-MAD, 64 runs (174 atoms): 2,381 to 6,620 s each on 4 vCPUs (AMD EPYC, Intel Xeon).", "r²SCAN relaxation, 127 runs (174 atoms): 99 to 1,526 s each on 16 vCPUs (AMD EPYC, Intel Xeon).", "HSE06 single point, 4 runs (174 atoms): 614 to 946 s each on 16 vCPUs (AMD EPYC, Intel Xeon)."]}